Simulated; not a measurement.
{"formula": "PuClF2", "space_group": "Cmcm", "property": "magnetic ordering temperature, exchange couplings and magnons", "method": {"name": "r²SCAN+U (U = 1 eV on Pu) fit to collinear orders' energies, with a classical Monte Carlo", "program": "The DFT code and UppASD 6.0.2", "known_error": "Our tests had too few crystals with such spins to give its error."}, "notes": ["These values belong to the calculated collinear order, which may well not be the real one, and another order would have others.", "The couplings are from the energies of collinear orders, with the relaxed crystal held. 15 runs were made, in cells of up to 32 atoms. The k-meshes have 18 to 72 points.", "The Curie–Weiss temperature is much rougher than an ordering temperature, and can have the wrong sign where couplings compete.", "With the same couplings, quantum spins S would have mean-field and Curie–Weiss temperatures (S + 1)/S times as large as these classical ones.", "With a U the couplings and magnons may still be too strong. Classical spins order too low, which can hide that in the temperature.", "The remaining notes are on the crystal's structure and ground state.", "r²SCAN+U can choose the wrong magnetic order, or give one to a crystal that really has none."], "caution": "Some of these results are doubtful; see the notes after them.", "structure": {"cell": {"a": 3.966, "b": 10.113, "c": 7.03}, "sites": [["Pu", "4c", 0, 0.2264, 0.25], ["Cl", "4c", 0, 0.9456, 0.25], ["F", "8f", 0, 0.3217, 0.5623]], "relaxed_in": "r²SCAN+U (U = 1 eV on Pu)", "starting_structure": "a calculated one, made by putting other elements into a structure from the Materials Project or the Crystallography Open Database and relaxing it with the learned potential PET-OMat"}, "values": {"curie_temperature_K": null}, "ground_state": {"method": "r²SCAN+U", "program": "dft", "energy_above_hull_meV_per_atom": 9, "magnetic_order": "ferromagnetic", "kind_of_order_is_decided_in_this_method": false}, "notes_on_the_results": {"notes": ["Because of the f moments of Pu, none of the figures below is given as a value.", "They are fitted to E = −Σ J e·e over pairs of unit vectors, so a positive J favours parallel spins. There are 7 couplings, out to 7.0 Å, which take in those of longer bonds. Of the couplings, 1 is too small to tell from none, and taken as none. The model lacks a coupling between spins two steps apart along a row of neighbours, at 7.9 Å. The fit misses the energies by 0.01 meV per spin, where those energies span 2.3 meV per spin. The spins are Pu 5.0 μB, by the orders' net moments. Spin–orbit coupling is left out, and the functional describes the f moments of Pu badly, so what follows may be far from the truth.", "The chief couplings in meV, each with the first atom's number of such neighbours: Pu–Pu +0.21 (2 at 3.97 Å), +0.13 (4 at 4.06 Å), +0.43 (4 at 5.43 Å), +0.03 (2 at 5.77 Å), +0.01 (4 at 6.93 Å), +0.01 (4 at 7.00 Å).", "All of one atom's couplings add up to: Pu +2.83 meV.", "In the model this order is stable against every small turn, so no spiral, canting or other order lies lower. But the coupling that the model lacks, two steps along a row, can turn such an order into a spiral, and usually lowers the ordering temperature. So a spiral isn't ruled out for the crystal.", "In a classical Monte Carlo (UppASD) it orders at 8.3 K, against 11 K in mean field. The Curie–Weiss temperature is +11 K for these classical spins.", "Magnons, by UppASD's linear spin-wave theory without anisotropy: their band is 1.9 meV wide, and the stiffness D of ħω = Dq² is 3.8 meV Å², the geometric mean of three principal values that run from 1.7 to 9.3. That is an exchange stiffness A of 0.11 pJ/m.", "The remaining notes are on the crystal's structure and ground state.", "The ground state's moments on plutonium are the spins alone, without the orbital moments that spin–orbit coupling brings. The real moments on plutonium, and their order, may be quite different, or they may vanish.", "The magnetic order is undecided, since the lowest states are too close to rank with confidence.", "The gap depends on the order: in r²SCAN+U and on the same k-points, another state, with opposed spins and no net moment, has a gap that is 0.05 eV wider."]}, "run_times": {"this_property": ["r²SCAN+U single point, 8 runs (spin-polarised): from 31 s (8 atoms, 72 k-points) to 84 s (16 atoms, 36 k-points) on 4 vCPUs (Intel Xeon), summing to 8.3 min.", "r²SCAN+U single point, 7 runs (32 atoms, spin-polarised): from 38 s (18 k-points) to 2.4 min (24 k-points) on 16 vCPUs (Intel Xeon), summing to 8.1 min.", "UppASD, classical Heisenberg Monte Carlo temperature scan with the model's ground state and spin waves (2 spins and 20 couplings per cell, supercells of some thousands of spins): 21 s on 16 vCPUs (AMD EPYC).", "Together these used 2.8 vCPU-hours."]}}